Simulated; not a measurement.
{"formula": "LaMn3Rh4O12", "space_group": "Im-3", "property": "effective masses", "method": {"name": "r²SCAN+U without spin–orbit coupling or phonons, as the bare bands' conductivity masses, averaged over each edge's carriers at 300 K", "program": "The DFT code and BoltzTraP2 26.3.1", "known_error": "We have no test on magnets, whose masses depend strongly on the functional and the U."}, "notes": ["The distance to the next band is the least at one k-point, among the states within 0.1 eV of the edge.", "The moments are held in their order, which a real crystal may have lost at 300 K. Another order, even of nearly the same energy, can halve or double a heavy mass.", "These masses can depend strongly on the U, and with the same U two codes differed by a quarter in one of our tests. Real carriers in such a crystal may hop as small polarons, which are left out.", "The remaining notes are on the crystal's structure and ground state.", "In our tests on oxides, the gap in r²SCAN with a U missed measured ones by 0.5 eV on average, and was about as often too wide as too narrow.", "r²SCAN+U can choose the wrong magnetic order, or give one to a crystal that really has none."], "caution": "Some of these results are doubtful; see the notes after them.", "structure": {"cell": {"a": 7.531}, "sites": [["La", "2a", 0, 0, 0], ["Mn", "6b", 0, 0.5, 0.5], ["Rh", "8c", 0.25, 0.25, 0.25], ["O", "24g", 0, 0.1722, 0.3127]], "relaxed_in": "r²SCAN+U (U = 1.7 eV on Mn)", "starting_structure": "a calculated one from the Open Quantum Materials Database"}, "values": {"electron_mass_mₑ": 1.1, "electron_density_of_states_mass_mₑ": 3.7, "effective_density_of_conduction_states_at_300_K_per_cm3": 1.8e+20, "distance_to_the_next_conduction_band_of_its_spin_eV": 0.02, "hole_mass_mₑ": 3.0, "hole_density_of_states_mass_mₑ": 14, "effective_density_of_valence_states_at_300_K_per_cm3": 1.3e+21, "distance_to_the_next_valence_band_of_its_spin_eV": 0.0}, "ground_state": {"method": "r²SCAN+U", "program": "dft", "energy_above_hull_meV_per_atom": 0, "magnetic_order": "antiferromagnetic"}, "notes_on_the_results": {"notes": ["The gap of these bands, 0.83 eV, is well under HSE06's, 2.35, but HSE06 can overstate the gaps of such compounds, so either may be the nearer.", "The magnetic cell is twice as large as the crystal's primitive cell. That folds the bands, so the next band can be the same one, brought from another wavevector.", "A check of the slopes at some points suggests that the interpolation makes the holes about 8% too heavy."]}, "run_times": {"this_property": ["r²SCAN+U single point with band energies, 8 runs (40 atoms, 108 k-points, spin-polarised): from 29 s (bands at 15 k-points) to 2.2 min (bands at 252 k-points) on 16 vCPUs (AMD EPYC), summing to 12 min.", "BoltzTraP2, band interpolation and Boltzmann transport (40 atoms, 30 bands, 433 irreducible k-points): 13 s on 4 vCPUs (AMD EPYC).", "Together these used 3.1 vCPU-hours."]}}